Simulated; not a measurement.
{"formula": "La2Cu3Zn6", "space_group": "P-62m", "property": "plasma frequency and Fermi velocity", "method": {"name": "r²SCAN", "program": "The DFT code and BoltzTraP2 26.3.1", "known_error": "In our tests on 28 metals, its plasma frequencies missed the measured ones by 13% in the median and were mostly too high, most of all in the magnets Fe and FeSn, at 1.7 and 2.6 times the measured."}, "notes": ["BoltzTraP2 interpolated the bands from 576 irreducible k-points. The sums over the Fermi surface are at 300 K, without spin–orbit coupling. The plasma frequency is Drude's, unscreened. All electrons are taken to have one mean free path λ, which isn't calculated. Correlations that make electrons heavier are left out."], "values": {"plasma_frequency_eV": 3.77, "rms_fermi_velocity_1e5_m_per_s": 4.27, "resistivity_times_mean_free_path_1e-16_ohm_m2": 16.2, "lowest_plasma_frequency_eV": 3.33, "highest_plasma_frequency_eV": 4.52, "resistivity_times_mean_free_path_along_best_axis_1e-16_ohm_m2": 11.1, "resistivity_times_mean_free_path_along_worst_axis_1e-16_ohm_m2": 21.1}, "structure": {"cell": {"a": 7.479, "c": 4.148}, "sites": [["La", "2c", "1/3", "2/3", 0], ["Cu", "3g", 0.3817, 0, 0.5], ["Zn", "3f", 0.1942, 0, 0], ["Zn", "3g", 0.726, 0, 0.5]], "relaxed_in": "r²SCAN", "starting_structure": "a calculated one from the Alexandria database"}, "ground_state": {"method": "r²SCAN", "program": "dft", "energy_above_hull_meV_per_atom": 102, "magnetic_order": "none"}, "notes_on_the_results": {"notes": ["The plasma frequency is 3.33 eV in the ab plane and 4.52 along c, with a root mean square of 3.77. On their own k-mesh, these sums have 0.54 states per eV and atom at the Fermi level.", "The resistivity times λ is 21.1 × 10⁻¹⁶ Ω m² in the ab plane and 11.1 along c, with a harmonic mean of 16.2."]}, "run_times": {"this_property": ["r²SCAN single point with band energies (11 atoms, 270 k-points, bands at 48 k-points): 22 s on 4 vCPUs (AMD EPYC).", "r²SCAN single point with band energies, 6 runs (11 atoms, 270 k-points): from 11 s (bands at 108 k-points) to 44 s (bands at 320 k-points) on 16 vCPUs, summing to 3.0 min.", "BoltzTraP2, band interpolation and Boltzmann transport, 4 runs (11 atoms): from 5 s (8 bands, 108 irreducible k-points) to 9 s (8 bands, 576 irreducible k-points) on 4 vCPUs (AMD EPYC), summing to 28 s.", "Together these used 51 vCPU-minutes."]}}